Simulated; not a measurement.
{"formula": "Ni8Sn2Sb", "space_group": "Immm", "property": "plasma frequency and Fermi velocity", "method": {"name": "r²SCAN", "program": "The DFT code and BoltzTraP2 26.3.1", "known_error": "In our tests on 28 metals, its plasma frequencies missed the measured ones by 13% in the median and were mostly too high, most of all in the magnets Fe and FeSn, at 1.7 and 2.6 times the measured."}, "notes": ["BoltzTraP2 interpolated the bands from 4246 irreducible k-points. The sums over the Fermi surface are at 300 K, without spin–orbit coupling. The plasma frequency is Drude's, unscreened. All electrons are taken to have one mean free path λ, which isn't calculated. Correlations that make electrons heavier are left out."], "values": {"plasma_frequency_eV": 4.24, "rms_fermi_velocity_1e5_m_per_s": 3.92, "resistivity_times_mean_free_path_1e-16_ohm_m2": 11.5, "lowest_plasma_frequency_eV": 3.64, "highest_plasma_frequency_eV": 5.17, "resistivity_times_mean_free_path_along_best_axis_1e-16_ohm_m2": 7.74, "resistivity_times_mean_free_path_along_worst_axis_1e-16_ohm_m2": 16.2}, "structure": {"cell": {"a": 3.678, "b": 7.3, "c": 10.965}, "sites": [["Ni", "4g", 0, 0.2368, 0], ["Ni", "4i", 0, 0, 0.1756], ["Ni", "8l", 0, 0.2553, 0.3304], ["Sn", "4j", 0.5, 0, 0.3495], ["Sb", "2b", 0, 0.5, 0.5]], "relaxed_in": "r²SCAN", "starting_structure": "a calculated one from the Alexandria database"}, "ground_state": {"method": "r²SCAN", "program": "dft", "energy_above_hull_meV_per_atom": 55, "magnetic_order": "none"}, "notes_on_the_results": {"notes": ["The plasma frequency is 5.17 eV along b, 3.75 along a and 3.64 along c, with a root mean square of 4.24. On their own k-mesh, these sums have 0.60 states per eV and atom at the Fermi level.", "The resistivity times λ is 7.74 × 10⁻¹⁶ Ω m² along b, 14.1 along a and 16.2 along c, with a harmonic mean of 11.5."]}, "run_times": {"this_property": ["r²SCAN single point with band energies, 14 runs (11 atoms, 288 k-points): from 6 s (bands at 98 k-points) to 84 s (bands at 850 k-points) on 16 vCPUs, summing to 6.3 min.", "BoltzTraP2, band interpolation and Boltzmann transport, 4 runs (11 atoms, 9 bands): from 7 s (98 irreducible k-points) to 25 s (1,513 irreducible k-points) on 4 vCPUs (AMD EPYC), summing to 53 s.", "BoltzTraP2, band interpolation and Boltzmann transport (11 atoms, 9 bands, 4,246 irreducible k-points): 56 s on 32 vCPUs (AMD EPYC).", "Together these used 2.2 vCPU-hours."]}}